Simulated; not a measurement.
{"formula": "CdAs2", "space_group": "I4_122", "property": "band gap under pressure", "method": {"name": "r²SCAN+rVV10, from cells of slightly less and more volume with the shape and atoms relaxed, at 0 K", "program": "dft", "known_error": "In our tests of r²SCAN on nine mostly stiff crystals without moments, the gap's dE/d ln V was on average 1.0 eV from the measured one and its dE/dP 7 meV per GPa, though a soft crystal's error per GPa can be many times that."}, "caution": "Some of these results are doubtful; see the notes after them.", "structure": {"cell": {"a": 7.98, "c": 4.693}, "sites": [["Cd", "4a", 0, 0, 0], ["As", "8f", 0.4397, 0.25, 0.125]], "relaxed_in": "r²SCAN+rVV10", "starting_structure": "a calculated one from the Materials Project"}, "values": {"gap_slope_with_pressure_meV_per_GPa": 6.4, "gap_slope_with_log_volume_eV": -0.3, "least_direct_gap_slope_with_log_volume_eV": -0.57, "hydrostatic_bulk_modulus_GPa": 46.6}, "ground_state": {"method": "r²SCAN+rVV10", "program": "dft", "energy_above_hull_meV_per_atom": 0, "band_gap_eV": 0.62, "magnetic_order": "none"}, "notes_on_the_results": {"notes": ["With 2% less and more volume (steps of 0.02 in ln V), and the shape and atoms relaxed, the pressure changes by +0.98 and −0.89 GPa, which is a bulk modulus of 46.6 GPa. Each 1% of volume changes a by 0.42% and c by 0.16%.", "The r²SCAN+rVV10 gap changes by +4 meV when squeezed and by −7 meV when stretched, so dE/d ln V is −0.30 eV and dE/dP is 6.4 meV per GPa.", "The least direct gap changes by +12 meV when squeezed and by −11 meV when stretched, so its dE/d ln V is −0.57 eV and its dE/dP is 12.2 meV per GPa.", "A slope of under 1 eV in the volume is within the method's error, so even its sign is unsure.", "The remaining notes are on the crystal's structure and ground state.", "At its size, the gap in r²SCAN+rVV10 is typically 20 to 40% too narrow, by our tests, and can be under half the real one."]}, "run_times": {"this_property": ["r²SCAN+rVV10 relaxation in a fixed cell, 5 runs (6 atoms, 256 k-points): from 25 s (1 step) to 66 s (3 steps) on 4 vCPUs (Intel Xeon), summing to 3.8 min.", "r²SCAN+rVV10 single point with band energies, 3 runs (6 atoms, 160 k-points, bands at 34 k-points): 20 to 21 s each on 4 vCPUs (Intel Xeon), summing to 61 s.", "Together these used 19 vCPU-minutes."]}}